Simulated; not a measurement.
{"step": "CHCH(O)CHC* → CCHCH(C)O* + H*", "face": "Ir(111)", "about": "Part of a network of reactions for the thermal atomic layer deposition of Ir on itself. The slab was cut from the crystal at rev-vdW-DF2's lattice (a = 3.859 Å), and is 11.1 Å thick, with its lowest 67% of atoms held. In rev-vdW-DF2's tests of this slab with Cl, CO and an adatom, a finer k-mesh than the energies' moved an energy of adsorption by up to 0.02 eV (1.0%), a wider cell (where the site was the same) by 0.05 eV (2.3%), and more held layers by 0.06 eV (2.9%), where the percentages are of those energies' mean size.", "method": "Plane-wave PAW DFT in our DFT code. rev-vdW-DF2 made the structures and vibrations, from starts that learned potentials proposed, and r²SCAN+rVV10, optB88-vdW and RPBE are single points on those structures. optB88-vdW is close kin to rev-vdW-DF2, so their agreement shows little, and RPBE has no dispersion, so it binds large fragments too weakly. A star marks what is adsorbed. Each fragment is alone in its cell on a clean face, where a film that grows is crowded and rough. Energies are electronic, with no zero-point energy unless they say so. The slab is Ir96, with its lowest 64 atoms held, in a cell of 1.03 nm² by 27.5 Å, with a dipole correction. Its k-mesh is 2×2 shifted for structures and 3×3 shifted for energies, which are extrapolated from a Gaussian smearing of 0.2 eV. Each energy had a search for lower electronic states. rev-vdW-DF2's also tested for a magnet, and the other methods have spin only where it found one. Wavenumbers are with the slab held still, so by the reduced mass the stretch of a bond to one of its atoms is too low, by up to about half where that atom is much the lighter. Reactants and products are each at their lowest found, and apart, from runs that aren't among those timed here. Atoms count as bonded within 1.22 times the sum of their covalent radii plus 0.1 Å, and hollows of different stacking aren't told apart.", "search": "The learned potential PET-MAD began 18 scans and 40 guesses with the bonds half made, and refined the lowest, which it also tried at 24 other places. Another learned potential climbed from 32 copies of the lowest tops. DFT tried 2 of the lowest paths, and a lower one may exist. Moves between sites and conformers are taken to be faster than the step. One calculator jumped between all these structures, which is the likely cause of any warning on its trajectory's energy.", "known_errors": ["Against 15 barriers of small molecules on Ru, Rh, Ir and NiAl, derived from measurements (three are those of functionals that match molecular beams, one of them RPBE), the mean absolute error was 0.41 eV (46% of the mean size) in rev-vdW-DF2, 0.50 (55%) in r²SCAN+rVV10, 0.35 (39%) in optB88-vdW and 0.16 (18%) in RPBE. On average rev-vdW-DF2 put the 7 from the gas 0.56 eV (77%) too low, the 5 splittings on the surface 0.29 eV (31%) too low and the 3 recombinations 0.28 eV (22%) too high. In rev-vdW-DF2, 29 differences between them of over 0.2 eV (0.87 on average) were 58% off, and 86% had the right sign. So rev-vdW-DF2 missed our pass mark (0.2 eV and 25%, with differences under 50% off and 85% right in sign). RPBE met it. Trends between faces are barely tested. No measured case had a halogen, a precursor or a large ligand, or was on Mo or a silicide.", "A random 162 steps were searched again on PET-MAD alone, about three times as hard and from another seed. In rev-vdW-DF2 its top was over 0.1 eV lower (about 14% of a typical barrier) in 24, and that much higher in 11. Only 10 of the lower ones were converged saddles that lead to the products, and those were at most 0.5 eV lower.", "As a test of the program alone, VASP made r²SCAN+rVV10 single points on the same structures for 1099 steps of smaller fragments without spin. Its barriers differed from our DFT code's by a mean 0.004 eV (0.6% of their mean size), and by at most 0.03."], "outcome": "The top is a saddle that was converged on DFT's forces, with a negative curvature along its mode. DFT relaxations from its two sides gave the structures before and after it. Those could stop at 0.05 eV/Å, so either may be a shelf and no true minimum.", "top_above_the_reactants_eV": {"rev-vdW-DF2": 0.58, "r²SCAN+rVV10": 0.52, "optB88-vdW": 0.7, "RPBE": 0.63, "range": "0.18 eV, 30% of their mean size (0.18 eV without RPBE)"}, "reaction_energy_eV": {"rev-vdW-DF2": 0.01, "r²SCAN+rVV10": -0.08, "optB88-vdW": 0.09, "RPBE": 0.04, "range": "0.17 eV, of values near zero (0.17 eV without RPBE)", "signs": "differ"}, "rates": {"about": "By transition-state theory, at kT/h over the highest in free energy of the top and the two sides, with no tunnelling, diffusion or count of equivalent paths. Where two fragments meet, a constant is per site, and is to be multiplied by both coverages. The adsorbate's atoms vibrate harmonically on a rigid slab, with imaginary modes and those under 50 cm⁻¹ raised to that, which understates the entropy of what is loosely bound.", "°C": [200, 300, 400], "forward": {"rev-vdW-DF2_zero_point_change_to_the_top_eV": -0.14, "rev-vdW-DF2_prefactor_over_the_top_at_300_°C_per_s": "9.9e+12", "log10_rate_constant_per_s": {"rev-vdW-DF2": [8.2, 9.1, 9.7], "r²SCAN+rVV10": [8.8, 9.6, 10.2], "optB88-vdW": [6.9, 8.1, 8.8], "RPBE": [7.7, 8.7, 9.4], "range": [1.9, 1.5, 1.4], "range_without_RPBE": [1.9, 1.5, 1.4]}}, "backward": {"rev-vdW-DF2_zero_point_change_to_the_top_eV": -0.03, "rev-vdW-DF2_prefactor_over_the_top_at_300_°C_per_s": "5.7e+12", "log10_rate_constant_per_s": {"rev-vdW-DF2": [6.9, 8.0, 8.7], "r²SCAN+rVV10": [6.6, 7.7, 8.5], "optB88-vdW": [6.5, 7.6, 8.4], "RPBE": [6.8, 7.8, 8.6], "range": [0.4, 0.4, 0.3], "range_without_RPBE": [0.4, 0.4, 0.3]}}}, "in_rev-vdW-DF2": {"apart": {"CHCH(O)CHC*": "C to 3 Ir; C to 1 Ir; C to 2 Ir; O to 1 Ir", "CCHCH(C)O*": "C to 3 Ir (×2); C to 1 Ir; O to 1 Ir", "H*": "H to 1 Ir"}, "along_the_path": {"before": {"eV_against_the_top_on_the_structures_mesh": -0.25, "parting_C6–H7_Å": 1.1, "bonded": "C to 3 Ir; C to 1 Ir; C to 2 Ir; O to 1 Ir"}, "top": {"eV_against_the_top_on_the_structures_mesh": 0.0, "parting_C6–H7_Å": 1.44, "bonded": "C to 3 Ir (×2); C to 1 Ir; H to 1 Ir; O to 1 Ir"}, "after": {"eV_against_the_top_on_the_structures_mesh": -0.51, "parting_C6–H7_Å": 2.44, "bonded": "C to 3 Ir (×2); C to 1 Ir; H to 1 Ir; O to 1 Ir"}}, "at_the_top": {"bonds_to_the_slab_Å": {"C1–Ir(s)": [1.99, 2.02, 2.1], "C2–Ir(s)": [2.29], "C6–Ir(s)": [1.98, 2.09, 2.1], "H7–Ir(s)": [1.71], "O8–Ir(s)": [2.07]}, "own_bonds_Å": {"C1–C2": 1.41, "C2–H3": 1.09, "C2–C4": 1.55, "C4–H5": 1.11, "C4–C6": 1.55, "C4–O8": 1.41}, "bader_charge_e": -0.95, "bader_charges_e": {"C1": -0.37, "C2": -0.06, "H3": 0.08, "C4": 0.57, "H5": 0.04, "C6": -0.35, "H7": 0.03, "O8": -0.88}, "work_function_eV": {"clean": 5.75, "with_it": 5.16}, "d_band_centre_of_the_bonded_atoms_when_clean_eV": -2.13, "largest_move_of_a_slab_atom_Å": 0.19, "wavenumbers_cm-1": "726i 182 237 311 394 417 466 500 515 529 624 664 719 832 874 931 1014 1134 1176 1218 1326 1832 2898 3066", "structure_Å": "C1 0.00 0.00 1.31; C2 0.47 0.98 2.21; H3 -0.16 1.44 2.98; C4 2.00 0.96 2.46; H5 2.23 0.66 3.50; C6 2.59 0.09 1.32; H7 3.79 -0.54 1.81; O8 2.59 2.20 2.14; Ir(s) -1.41 -0.72 0.11; Ir(s) 1.36 -0.81 0.05; Ir(s) -0.01 1.73 0.11; Ir(s) 4.13 -0.70 0.14; Ir(s) 2.77 1.80 0.12"}}, "run_times": ["a search for a fragment's poses with the learned potential PET-MAD (104 atoms): 934 s on 16 vCPUs (Intel Xeon).", "a search for a step's saddles with the learned potential PET-MAD (104 atoms): 1,471 s on 16 vCPUs (Intel Xeon).", "rev-vdW-DF2 search for a saddle and its ends in our DFT code, with the learned potential PET-MAD choosing the steps (104 atoms): 792 s on 16 vCPUs (AMD EPYC).", "rev-vdW-DF2 relaxation of a slab in our DFT code (96 atoms): 58 s on 16 vCPUs (AMD EPYC).", "rev-vdW-DF2 single point on a slab in our DFT code, with a search for lower electronic states, 3 runs (96 to 104 atoms): 30 to 1,175 s each on 16 vCPUs (AMD EPYC, Intel Xeon).", "r²SCAN+rVV10 single point on a slab in our DFT code, with a search for lower electronic states, 2 runs (96 to 104 atoms): 206 to 278 s each on 16 vCPUs (AMD EPYC).", "optB88-vdW single point on a slab in our DFT code, with a search for lower electronic states, 2 runs (96 to 104 atoms): 52 to 76 s each on 16 vCPUs (AMD EPYC).", "RPBE single point on a slab in our DFT code, with a search for lower electronic states, 2 runs (96 to 104 atoms): 39 to 73 s each on 16 vCPUs (AMD EPYC).", "searches for saddles and their ends with a learned potential, and not DFT (104 atoms): 17 s on one shared H100.", "rev-vdW-DF2 force constants of an adsorbate by finite differences in our DFT code, 2 runs (104 atoms): 804 to 1,131 s each on 16 vCPUs (AMD EPYC, Intel Xeon)."]}